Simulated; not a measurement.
{"formula": "Hf2FeNi9", "space_group": "P4/mmm", "property": "electric field gradients and quadrupole couplings", "method": {"name": "r²SCAN", "program": "our DFT code", "known_error": "In our tests on 74 crystals, none a known magnet or with a U, 83 quadrupole couplings lay typically 10% from the measured ones, but small ones can be far off, and in four salts with nearly degenerate d orbitals Fe's Mössbauer splittings were mostly 1.6 to 3 times too large."}, "notes": ["The gradients are for atoms at rest. Vzz is the tensor's principal value of largest size. A coupling is the size of eQVzz/h, for the isotope's tabulated quadrupole moment Q (Stone, IAEA, INDC(NDS)-0833, 2021). A site's number counts its element's sites in the structure's order.", "Spin–orbit coupling is left out, which can move the gradients at and beside Hf. In our tests it moved some heavy elements' by next to nothing, and Bi's in Bi₂Se₃ by over half.", "The gradient at Ni1, Ni2, Ni3 and Ni4 is less sure than the known error says. In our repeats of gradients over 0.3 × 10²¹ V/m² that passed our other checks, our DFT code's and VASP's sizes differed by over a quarter at 17 of 48 sites of Ni and 12 of 44 of Ir, against 4% of all others.", "The gradients are those of the magnetic state, whose order, uneven filling of the orbitals or slight distortion can give a site a gradient or an asymmetry that the structure's symmetry forbids. Where it makes a site's atoms differ, the largest is given. An NQR line leaves out the hyperfine field of that order, which would split it.", "The remaining notes are on the crystal's structure and ground state.", "r²SCAN puts the magnetic metals Cr, Fe and Co too low in energy beside many of their compounds, so one that has been made can seem unstable, most of all where that element is among its competing phases.", "r²SCAN can give a metal moments that are too large, or that the real one lacks, and can choose the wrong order."], "caution": "Some of these results are doubtful; see the notes after them.", "structure": {"cell": {"a": 3.648, "c": 10.847}, "sites": [["Hf", "2g", 0, 0, 0.3266], ["Fe", "1a", 0, 0, 0], ["Ni", "1c", 0.5, 0.5, 0], ["Ni", "2e", 0, 0.5, 0.5], ["Ni", "2h", 0.5, 0.5, 0.3287], ["Ni", "4i", 0, 0.5, 0.1537]], "relaxed_in": "r²SCAN", "starting_structure": "a calculated one from the Alexandria database"}, "values": {"sites": {"Hf": {"Vzz_1e21_V_per_m2": 0.7, "asymmetry": 0.0, "Vzz_axis": "along c", "isotope": "177Hf", "quadrupole_coupling_size_MHz": 56.9, "highest_NQR_line_MHz": 12.2}, "Fe": {"Vzz_1e21_V_per_m2": -0.77, "asymmetry": 0.0}, "Ni1": {"Vzz_1e21_V_per_m2": 0.36, "asymmetry": 0.0, "isotope": "61Ni", "quadrupole_coupling_size_MHz": 1.4, "highest_NQR_line_MHz": 0.702}, "Ni2": {"Vzz_1e21_V_per_m2": -3.31, "asymmetry": 0.21, "isotope": "61Ni", "quadrupole_coupling_size_MHz": 13.0, "highest_NQR_line_MHz": 6.53}, "Ni3": {"Vzz_1e21_V_per_m2": -4.07, "asymmetry": 0.0, "isotope": "61Ni", "quadrupole_coupling_size_MHz": 15.9, "highest_NQR_line_MHz": 7.97}, "Ni4": {"Vzz_1e21_V_per_m2": -1.49, "asymmetry": 0.72, "isotope": "61Ni", "quadrupole_coupling_size_MHz": 5.83, "highest_NQR_line_MHz": 3.15}}}, "ground_state": {"method": "r²SCAN", "program": "our DFT code", "energy_above_hull_meV_per_atom": 40, "magnetic_order": "ferromagnetic", "kind_of_order_is_decided_in_this_method": false}, "notes_on_the_results": {"notes": ["At Fe, Ni1, Ni2, Ni3 and Ni4, a coarser mesh of k-points may change the gradient by up to a quarter, or by 0.04 × 10²¹ V/m² where it is small.", "The remaining notes are on the crystal's structure and ground state.", "The magnetic order is undecided, since the lowest states are too close to rank with confidence."]}, "run_times": {"this_property": ["Our DFT code, r²SCAN single point with electric field gradients, 2 runs (12 atoms, spin-polarised): 51 s (588 k-points) and 94 s (1,296 k-points) on 16 vCPUs (AMD EPYC)."]}}